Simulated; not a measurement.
{"formula": "Hf2Ru5InB2", "space_group": "P4/mbm", "property": "Bader charges", "method": {"name": "r²SCAN, with Bader's analysis of the density", "program": "our DFT code", "known_error": "In our tests on over 100 crystals, our DFT code's and VASP's mean charges of an element differed by 0.01 e in the median, and by about 0.3 e at most, in perchlorates, where our DFT code's match a calculation with all the electrons."}, "notes": ["Sites are numbered by element in the order of the structure's list, and are given only where an element's atoms differ by 0.05 e or more.", "A Bader charge is not an oxidation state: in a salt it's usually smaller, and in an alloy it also counts how the atoms share the space.", "Our own script averages the atoms' charges, and gives any maximum of the density on a bond between two like atoms of a non-metal or metalloid to those atoms.", "Electrons between the atoms, as in an electride, count as an atom's unless the density has a maximum there.", "The values leave out spin–orbit coupling."], "structure": {"cell": {"a": 9.45, "c": 3.094}, "sites": [["Hf", "4g", 0.1755, 0.6755, 0], ["Ru", "2c", 0, 0.5, 0.5], ["Ru", "8j", 0.0717, 0.2225, 0.5], ["In", "2a", 0, 0, 0], ["B", "4g", 0.3775, 0.8775, 0]], "relaxed_in": "r²SCAN", "starting_structure": "a calculated one from the Alexandria database"}, "values": {"mean_charges_e": {"Hf": 1.75, "Ru": -0.64, "In": 0.35, "B": -0.32}, "charges_of_unlike_sites_e": {"Ru1": -0.52, "Ru2": -0.67}, "mean_basin_volumes_Å3": {"Hf": 12.6, "Ru": 16.5, "In": 14.9, "B": 7.7}}, "ground_state": {"method": "r²SCAN", "program": "our DFT code", "energy_above_hull_meV_per_atom": 0, "magnetic_order": "none"}, "run_times": {"this_property": ["Our DFT code, r²SCAN single point with Bader charges (20 atoms, 324 k-points): 20 s on 16 vCPUs (AMD EPYC)."]}}